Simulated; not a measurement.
{"formula": "Ba6Au5Sn", "space_group": "Immm", "property": "relaxed structure and formation energy", "method": {"name": "r²SCAN", "program": "our DFT code", "known_error": "On alloys and other crystals with few anions or none in our tests, it missed measured formation enthalpies by 0.05 eV per atom and volumes by 1.5% on average. Its competing phases and elements may have used any of our builds. Put on one zero, their energies agreed within 0.13 meV per atom in nine of ten, but about one magnetic run in fifty ended in another state."}, "notes": ["A learned potential took the relaxation's first steps, and DFT finished it. No distortion of lower symmetry was looked for, except any that an order of spins or orbitals brings, so the crystal may be unstable against one.", "The values with spin–orbit coupling rest on a further run, with no atom moved. All the others leave it out. In our tests on six compounds, our DFT code and VASP differed by 0.01 eV per atom on average in the coupling's effect on the formation energy.", "The hull is built from a list of measured and predicted phases of these elements, in the same method. Most of those were relaxed by a learned potential and then loosely by DFT, which in a few left the potential's cell as it was.", "In our tests the cohesive energies of 22 transition metals missed by 0.4 eV per atom on average, and a compound carries its elements' errors in proportion.", "The states at the Fermi level are averaged over about 0.1 eV.", "A label such as Ba1 counts that element's sites, in the structure's order.", "The formation energy is relative to bcc Ba, fcc Au and grey Sn.", "Our list of phases has no other structure of this formula, so none was compared.", "r²SCAN puts grey tin, the reference for Sn, about 0.1 eV per atom too far below white tin, the metal (against the real difference in Mehl et al., arXiv:2010.07168). So a metal's formation energy can be about 0.1 eV too high for each Sn atom, as our fit to measured intermetallics also finds, with a wide scatter. That changes its energy above the hull only where elemental Sn is a competing phase."], "structure": {"cell": {"a": 5.662, "b": 8.154, "c": 17.118}, "sites": [["Ba", "4g", 0, 0.24, 0], ["Ba", "8l", 0, 0.2519, 0.3309], ["Au", "2b", 0, 0.5, 0.5], ["Au", "4i", 0, 0, 0.1673], ["Au", "4j", 0.5, 0, 0.3379], ["Sn", "2c", 0.5, 0.5, 0]], "relaxed_in": "r²SCAN", "before_relaxation": {"source": "a calculated one from the Alexandria database", "space_group": "Immm", "cell": {"a": 5.732, "b": 8.216, "c": 17.285}, "sites": [["Ba", "4g", 0, 0.2423, 0], ["Ba", "8l", 0, 0.2518, 0.3315], ["Au", "2b", 0, 0.5, 0.5], ["Au", "4i", 0, 0, 0.1682], ["Au", "4j", 0.5, 0, 0.3381], ["Sn", "2c", 0.5, 0.5, 0]]}}, "values": {"formation_energy_eV_per_atom": -0.754, "energy_above_hull_meV_per_atom": 44, "cohesive_energy_eV_per_atom": 3.47, "band_gap_eV": 0.0, "states_at_fermi_level_per_eV_per_atom": 0.75, "unenhanced_sommerfeld_coefficient_mJ_per_K2_per_mol_of_atoms": 1.76, "density_g_per_cm3": 8.1, "volume_Å3_per_atom": 32.93, "magnetic_order": "none", "formation_energy_with_spin_orbit_eV_per_atom": -0.738, "band_gap_with_spin_orbit_eV": 0.0, "states_at_fermi_level_with_spin_orbit_per_eV_per_atom": 0.69, "dimensions_of_bonding": 3, "is_polar": false, "nearest_neighbours_Å": {"Ba–Au": 3.44, "Ba–Sn": 3.54}, "neighbours": {"Ba1": "6 Au (2 at 3.44, 2 at 3.47 and 2 at 3.49 Å), 2 Sn at 3.54 Å and 5 Ba (1 at 3.91 and 4 at 4.05 Å)", "Ba2": "7 Au at 3.47 to 3.53 Å, 1 Sn at 3.55 Å and 6 Ba (2 at 3.96, 3 at 4.05 and 1 at 4.11 Å)", "Au1": "8 Ba (4 at 3.44 and 4 at 3.53 Å)", "Au2": "8 Ba (4 at 3.47 and 4 at 3.48 Å) [cube]", "Au3": "8 Ba (2 at 3.49, 4 at 3.50 and 2 at 3.53 Å)", "Sn": "8 Ba (4 at 3.54 and 4 at 3.55 Å)"}, "shortest_distances_of_other_pairs_Å": {"Au–Sn": 3.96}, "lowest_mixture_of_other_formulas": [{"formula": "BaAu", "space_group": "Pnma", "share_of_atoms": 0.833, "formation_energy_eV_per_atom": -0.789, "structure_is_from": "the Materials Project"}, {"formula": "BaSn", "space_group": "Cmcm", "share_of_atoms": 0.167, "formation_energy_eV_per_atom": -0.846, "structure_is_from": "the Materials Project"}], "energy_above_that_mixture_meV_per_atom": 44}, "notes_on_the_results": {"notes": ["No lower state came from starting with parallel or opposed spins."]}, "run_times": {"relaxation_and_ground_state": ["The learned potential PET-MAD, first guess at the structure, which DFT may not use (12 atoms): 13 s on 4 vCPUs (AMD EPYC).", "Our DFT code, r²SCAN single point, 10 runs (12 atoms): from 11 s (24 k-points, spin-polarised) to 35 s (96 k-points, spin-polarised, light settings) on 4 vCPUs (AMD EPYC), summing to 3.6 min.", "Our DFT code, r²SCAN single point (12 atoms, 240 k-points): 21 s on 16 vCPUs (Intel Xeon).", "Our DFT code, r²SCAN relaxation (12 atoms, 120 k-points, 5 steps): 11 s on 16 vCPUs (AMD EPYC).", "Our DFT code, r²SCAN single point with band energies (12 atoms, 135 k-points, bands at 116 k-points): 14 s on 16 vCPUs (AMD EPYC).", "Our DFT code, r²SCAN single point with density of states (12 atoms, 48 k-points, 384-point k-mesh for the density of states): 16 s on 16 vCPUs (AMD EPYC).", "Our DFT code, r²SCAN+SOC single point with density of states (12 atoms, 48 k-points, 384-point k-mesh for the density of states): 41 s on 16 vCPUs (AMD EPYC).", "Together these used 43 vCPU-minutes."]}}